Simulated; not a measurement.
{"formula": "Sc9In3O2", "space_group": "P-3m1", "property": "plasma frequency and Fermi velocity", "method": {"name": "r²SCAN", "program": "The DFT code and BoltzTraP2 26.3.1", "known_error": "In our tests on 28 metals, its plasma frequencies missed the measured ones by 13% in the median and were mostly too high, most of all in the magnets Fe and FeSn, at 1.7 and 2.6 times the measured."}, "notes": ["BoltzTraP2 interpolated the bands from 101 irreducible k-points. The sums over the Fermi surface are at 300 K, without spin–orbit coupling. The plasma frequency is Drude's, unscreened. All electrons are taken to have one mean free path λ, which isn't calculated. Correlations that make electrons heavier are left out.", "These are the figures of the magnetic order that is given, and can change much with that order.", "The remaining notes are on the crystal's structure and ground state.", "r²SCAN can give a metal moments that are too large, or that the real one lacks, and can choose the wrong order."], "structure": {"cell": {"a": 6.321, "c": 7.745}, "sites": [["Sc", "3e", 0.5, 0, 0], ["Sc", "6i", 0.1665, 0.8335, 0.3329], ["In", "1a", 0, 0, 0], ["In", "2d", "1/3", "2/3", 0.6663], ["O", "2d", "1/3", "2/3", 0.1608]], "relaxed_in": "r²SCAN", "starting_structure": "a calculated one from the Alexandria database"}, "values": {"plasma_frequency_eV": 2.06, "rms_fermi_velocity_1e5_m_per_s": 2.36, "resistivity_times_mean_free_path_1e-16_ohm_m2": 29.1, "lowest_plasma_frequency_eV": 1.79, "highest_plasma_frequency_eV": 2.18, "resistivity_times_mean_free_path_along_best_axis_1e-16_ohm_m2": 24.8, "resistivity_times_mean_free_path_along_worst_axis_1e-16_ohm_m2": 44.2, "spin_polarisation_of_current_percent": 16}, "ground_state": {"method": "r²SCAN", "program": "dft", "energy_above_hull_meV_per_atom": 9, "magnetic_order": "ferromagnetic"}, "notes_on_the_results": {"notes": ["The plasma frequency is 2.18 eV in the ab plane and 1.79 along c, with a root mean square of 2.06.", "The resistivity times λ is 24.8 × 10⁻¹⁶ Ω m² in the ab plane and 44.2 along c, with a harmonic mean of 29.1.", "The mean plasma frequency is 1.57 eV for the majority spin and 1.34 eV for the minority spin, which add in squares. In these sums the two spins have 0.29 and 0.27 states per eV and atom, with root-mean-square velocities of 2.49 and 2.22 × 10⁵ m/s. With one relaxation time, the current's spin polarisation is 16%, in favour of the majority spin."]}, "run_times": {"this_property": ["r²SCAN single point with band energies, 3 runs (14 atoms, 486 k-points, spin-polarised): from 21 s (bands at 38 k-points) to 62 s (bands at 320 k-points) on 16 vCPUs (AMD EPYC), summing to 2.0 min.", "BoltzTraP2, band interpolation and Boltzmann transport, 2 runs (14 atoms, 17 bands): 4 s (38 irreducible k-points) and 5 s (101 irreducible k-points) on 4 vCPUs (AMD EPYC).", "Together these used 33 vCPU-minutes."]}}